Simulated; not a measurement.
{"material": "Mg(0001) on VB(111) (CrB structure)", "family": "metal films on borides", "design": {"metal": "Mg(0001)", "substrate": "VB(111)"}, "interface": "Mg(0001) on VB(111) (CrB structure)", "metal_structure": "hcp", "model": "A clean film on a clean face, at 0 K. It is strained to a common cell with at least six of its atoms to a layer, and never to a smaller one or a multiple of that, even where the two lattices match, so it usually meets the face at many different sites. The work of adhesion is the work to part them, or twice the metal's surface energy if that is less. The contact angle follows from it by the Young–Dupré equation.", "method": "r²SCAN+rVV10 with PAW at 450 eV, in the DFT code. The learned potential PET-MAD searched for the face's reconstruction and the film's placing, and DFT relaxed the lowest that it found, with the ceramic's lower half held and the film's outer layers rigid. There is no dipole correction. Each material's crystal and surface energy, and an insulator's band edges, were calculated once beforehand, and aren't among this design's timed runs.", "check_against_measurements": {"summary": "The work of adhesion was compared with published wetting, mostly read at second hand (Samsonov 1973, Passerone 2006 and 2007, and others). Nearly all is of liquid drops, whose works were divided by 0.78, the median ratio of the liquids' measured tensions to the calculated surface energies. On 18 pairs, changes were 1.21 J/m² off, against 1.36 for predicting none. All 18 were calculated to wet fully, though 13 were measured at over 90°, perhaps on oxidised faces. Each value is then twice the metal's surface energy, whatever the substrate. With one disputed pair, Cu on TiB₂, the method is no better than predicting no change. The height is unchecked. Those pairs are all on TiB₂, ZrB₂ and HfB₂, so the other borides are unchecked, as are films of Sb, Bi and compounds.", "properties": {"work of adhesion": {"bar": "missed, with an error in a change of 1.21 J/m² where at most 0.45 was allowed, and 55% of signs right where 80% were needed", "least_change_taken_as_resolved": "1.3 J/m²"}}}, "work_of_adhesion_J_per_m2": 1.33, "work_to_part_J_per_m2": 2.34, "work_to_part_before_sides_relax_J_per_m2": 2.59, "work_to_part_by_PET_MAD_J_per_m2": 2.2, "given_back_as_sides_relax_J_per_m2": {"film": 0.18, "ceramic": 0.07}, "contact_angle_degrees": 0, "metal_surface_energy_J_per_m2": 0.66, "ceramic_surface_energy_mean_of_both_faces_J_per_m2": 3.82, "first_layer_above_highest_ceramic_atom_angstrom": 1.91, "first_layer_to_nearest_ceramic_atom": {"Mg–B": {"least_angstrom": 2.25, "mean_angstrom": 2.47, "film_atoms": 8, "film_atoms_near_the_least": 7, "near_means_within_angstrom": 0.35}, "Mg–V": {"least_angstrom": 2.7, "mean_angstrom": 2.8, "film_atoms": 8, "film_atoms_near_the_least": 8, "near_means_within_angstrom": 0.35}}, "in_the_top_angstrom_of_a_cell_of_the_bare_face": "2 B and 2 V", "area_angstrom2": 69.9, "film_principal_strains": [0.0508, -0.0526], "angle_as_laid_between_film_shortest_in_plane_bond_and_face_shortest_repeat_degrees": 19.5, "k_mesh": [3, 3, 1], "crystals": ["VB is indexed in Cmcm, with a = 3.025 Å, b = 7.993 Å, c = 2.954 Å, as DFT relaxed it. It started from the Crystallography Open Database's entry 2107291, which PET-MAD relaxed first."], "structure_relaxed_by_PET_MAD": {"cell_angstrom": [[-2.141, -8.181, 0.0], [7.476, -4.091, 0.0], [0.0, 0.0, 29.639]], "elements": ["B", "B", "B", "B", "V", "V", "V", "V", "V", "V", "V", "V", "B", "B", "B", "B", "B", "B", "B", "B", "V", "V", "V", "V", "V", "V", "V", "V", "B", "B", "B", "B", "B", "B", "B", "B", "V", "V", "V", "V", "V", "V", "V", "V", "B", "B", "B", "B", "B", "B", "B", "B", "V", "V", "V", "V", "V", "V", "V", "V", "B", "B", "B", "B", "B", "B", "B", "B", "V", "V", "V", "V", "V", "V", "V", "V", "B", "B", "B", "B", "Mg", "Mg", "Mg", "Mg", "Mg", "Mg", "Mg", "Mg", "Mg", "Mg", "Mg", "Mg", "Mg", "Mg", "Mg", "Mg", "Mg", "Mg", "Mg", "Mg", "Mg", "Mg", "Mg", "Mg", "Mg", "Mg", "Mg", "Mg", "Mg", "Mg", "Mg", "Mg"], "positions_angstrom": [[-1.04, -4.562, 5.5], [0.031, -0.472, 5.5], [3.233, -4.562, 5.5], [2.163, -8.653, 5.5], [2.108, -6.495, 5.672], [3.179, -2.404, 5.672], [6.382, -6.495, 5.672], [5.311, -10.585, 5.672], [0.04, -8.119, 6.098], [1.111, -4.029, 6.098], [4.313, -8.119, 6.098], [5.384, -4.029, 6.098], [-0.072, -5.905, 6.079], [0.999, -1.814, 6.079], [4.201, -5.905, 6.079], [3.131, -9.995, 6.079], [-0.992, -6.721, 7.49], [0.078, -2.63, 7.49], [3.281, -6.721, 7.49], [4.352, -2.63, 7.49], [-1.103, -4.514, 7.68], [-0.032, -0.424, 7.68], [3.17, -4.514, 7.68], [2.1, -8.605, 7.68], [1.102, -6.159, 8.067], [2.173, -2.068, 8.067], [5.376, -6.159, 8.067], [4.305, -10.249, 8.067], [-0.067, -8.035, 8.267], [1.004, -3.944, 8.267], [4.206, -8.035, 8.267], [5.277, -3.944, 8.267], [0.066, -4.767, 9.541], [1.136, -0.676, 9.541], [4.339, -4.767, 9.541], [3.268, -8.857, 9.541], [-1.104, -6.646, 9.714], [-0.034, -2.555, 9.714], [3.169, -6.646, 9.714], [4.24, -2.555, 9.714], [2.178, -4.197, 10.121], [1.103, -8.289, 10.131], [6.447, -4.195, 10.142], [5.377, -8.292, 10.138], [0.999, -6.081, 10.289], [2.08, -1.988, 10.293], [5.277, -6.082, 10.297], [4.209, -10.173, 10.312], [0.065, -6.895, 11.597], [1.142, -2.812, 11.568], [4.342, -6.903, 11.599], [3.271, -10.99, 11.62], [-0.03, -4.691, 11.77], [1.045, -0.596, 11.78], [4.252, -4.692, 11.788], [3.179, -8.785, 11.793], [2.176, -6.335, 12.135], [3.249, -2.244, 12.179], [6.449, -6.336, 12.166], [5.377, -10.423, 12.22], [2.074, -4.132, 12.327], [0.998, -8.216, 12.346], [6.343, -4.124, 12.376], [5.271, -8.22, 12.367], [1.159, -4.94, 13.694], [0.103, -9.03, 13.711], [5.447, -4.972, 13.74], [4.37, -9.045, 13.75], [-0.014, -6.818, 13.807], [1.07, -2.735, 13.705], [4.237, -6.836, 13.804], [3.191, -10.935, 13.866], [-1.018, -4.343, 14.165], [0.079, -0.316, 14.155], [3.245, -4.392, 14.159], [2.181, -8.459, 14.138], [2.117, -6.283, 14.235], [3.183, -2.188, 14.367], [6.46, -6.295, 14.336], [5.351, -10.359, 14.473], [4.081, -8.753, 16.172], [4.738, -11.674, 16.585], [7.703, -12.674, 16.152], [3.057, -13.974, 16.222], [5.879, -15.103, 16.326], [1.744, -11.155, 16.491], [4.707, -17.891, 16.554], [7.631, -18.42, 16.448], [1.707, -9.554, 18.984], [3.012, -12.639, 19.003], [6.094, -13.237, 18.907], [1.374, -15.246, 19.008], [4.344, -15.756, 18.907], [7.398, -16.291, 18.881], [4.79, -10.083, 19.042], [5.762, -18.926, 19.044], [3.531, -8.85, 21.576], [4.864, -11.918, 21.576], [7.936, -12.429, 21.576], [3.127, -14.474, 21.576], [6.198, -14.986, 21.576], [1.793, -11.406, 21.576], [4.461, -17.542, 21.576], [7.532, -18.054, 21.576], [1.928, -9.532, 24.139], [3.262, -12.599, 24.139], [6.333, -13.111, 24.139], [1.524, -15.156, 24.139], [4.595, -15.667, 24.139], [7.666, -16.179, 24.139], [4.999, -10.043, 24.139], [5.929, -18.735, 24.139]]}, "structure_relaxed_by_DFT": {"cell_angstrom": [[-2.141, -8.181, 0.0], [7.476, -4.091, 0.0], [0.0, 0.0, 29.639]], "elements": ["B", "B", "B", "B", "V", "V", "V", "V", "V", "V", "V", "V", "B", "B", "B", "B", "B", "B", "B", "B", "V", "V", "V", "V", "V", "V", "V", "V", "B", "B", "B", "B", "B", "B", "B", "B", "V", "V", "V", "V", "V", "V", "V", "V", "B", "B", "B", "B", "B", "B", "B", "B", "V", "V", "V", "V", "V", "V", "V", "V", "B", "B", "B", "B", "B", "B", "B", "B", "V", "V", "V", "V", "V", "V", "V", "V", "B", "B", "B", "B", "Mg", "Mg", "Mg", "Mg", "Mg", "Mg", "Mg", "Mg", "Mg", "Mg", "Mg", "Mg", "Mg", "Mg", "Mg", "Mg", "Mg", "Mg", "Mg", "Mg", "Mg", "Mg", "Mg", "Mg", "Mg", "Mg", "Mg", "Mg", "Mg", "Mg", "Mg", "Mg"], "positions_angstrom": [[-1.04, -4.562, 5.5], [0.031, -0.472, 5.5], [3.233, -4.562, 5.5], [2.163, -8.653, 5.5], [2.108, -6.495, 5.672], [3.179, -2.404, 5.672], [6.382, -6.495, 5.672], [5.311, -10.585, 5.672], [0.04, -8.119, 6.098], [1.111, -4.029, 6.098], [4.313, -8.119, 6.098], [5.384, -4.029, 6.098], [-0.072, -5.905, 6.079], [0.999, -1.814, 6.079], [4.201, -5.905, 6.079], [3.131, -9.995, 6.079], [-0.992, -6.721, 7.49], [0.078, -2.63, 7.49], [3.281, -6.721, 7.49], [4.352, -2.63, 7.49], [-1.103, -4.514, 7.68], [-0.032, -0.424, 7.68], [3.17, -4.514, 7.68], [2.1, -8.605, 7.68], [1.102, -6.159, 8.067], [2.173, -2.068, 8.067], [5.376, -6.159, 8.067], [4.305, -10.249, 8.067], [-0.067, -8.035, 8.267], [1.004, -3.944, 8.267], [4.206, -8.035, 8.267], [5.277, -3.944, 8.267], [0.066, -4.767, 9.541], [1.136, -0.676, 9.541], [4.339, -4.767, 9.541], [3.268, -8.857, 9.541], [-1.104, -6.646, 9.714], [-0.034, -2.555, 9.714], [3.169, -6.646, 9.714], [4.24, -2.555, 9.714], [2.181, -4.192, 10.113], [1.105, -8.284, 10.119], [6.45, -4.188, 10.132], [5.38, -8.286, 10.128], [0.999, -6.077, 10.29], [2.081, -1.985, 10.293], [5.28, -6.078, 10.298], [4.211, -10.169, 10.315], [0.069, -6.897, 11.584], [1.146, -2.813, 11.554], [4.347, -6.905, 11.587], [3.273, -10.991, 11.609], [-0.024, -4.691, 11.761], [1.045, -0.596, 11.767], [4.254, -4.692, 11.775], [3.179, -8.783, 11.781], [2.179, -6.327, 12.12], [3.248, -2.235, 12.159], [6.452, -6.326, 12.154], [5.38, -10.413, 12.203], [2.08, -4.129, 12.322], [1.002, -8.212, 12.334], [6.347, -4.122, 12.368], [5.28, -8.218, 12.357], [1.15, -4.939, 13.716], [0.093, -9.028, 13.721], [5.437, -4.961, 13.751], [4.365, -9.041, 13.759], [-0.005, -6.821, 13.775], [1.074, -2.734, 13.685], [4.245, -6.839, 13.769], [3.19, -10.931, 13.827], [-1.011, -4.336, 14.173], [0.087, -0.31, 14.158], [3.24, -4.379, 14.16], [2.188, -8.455, 14.129], [2.135, -6.281, 14.234], [3.183, -2.181, 14.361], [6.469, -6.28, 14.331], [5.364, -10.352, 14.468], [4.065, -8.73, 16.185], [4.742, -11.663, 16.602], [7.721, -12.632, 16.162], [3.013, -13.938, 16.21], [5.858, -15.041, 16.328], [1.735, -11.129, 16.493], [4.686, -17.869, 16.553], [7.595, -18.358, 16.475], [1.732, -9.537, 18.994], [3.04, -12.636, 19.018], [6.128, -13.215, 18.929], [1.386, -15.229, 19.029], [4.353, -15.723, 18.925], [7.412, -16.251, 18.9], [4.81, -10.073, 19.057], [5.777, -18.895, 19.05], [3.531, -8.851, 21.543], [4.864, -11.919, 21.543], [7.936, -12.43, 21.543], [3.127, -14.476, 21.543], [6.198, -14.987, 21.543], [1.793, -11.408, 21.543], [4.461, -17.544, 21.543], [7.532, -18.055, 21.543], [1.928, -9.533, 24.106], [3.262, -12.601, 24.106], [6.333, -13.112, 24.106], [1.524, -15.158, 24.106], [4.595, -15.669, 24.106], [7.666, -16.18, 24.106], [4.999, -10.044, 24.106], [5.929, -18.737, 24.106]]}, "work_of_adhesion_is_capped": "The calculated work to part is larger than the metal's own work of cohesion, so the work of adhesion is the latter. The work to part is the interface's, and a margin of under about 0.1 J/m² doesn't settle which would break first.", "run_times": ["search of a film's placings with PET-MAD (112 atoms): 68 s on 16 vCPUs (AMD EPYC).", "r²SCAN+rVV10 relaxation of a slab, 5 runs (32 to 112 atoms): 31 to 140 s each on 16 vCPUs (AMD EPYC, Intel Xeon)."]}